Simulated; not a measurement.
{"formula": "K7O2I2Br", "space_group": "I4/mmm", "property": "refractive index and optical absorption", "method": {"name": "r²SCAN+rVV10 by independent particles, moved to HSE06's gap, without excitons, local fields, phonons or spin–orbit coupling", "program": "dft", "known_error": "In our tests on 54 crystals with direct gaps over 1.2 eV, it missed the refractive index measured below the gap by 3% on average, while Abbe numbers were about a quarter too high, and absorption near the edge was often only half the measured."}, "notes": ["If p, d or f levels of I form a band edge, spin–orbit coupling mixes them, which can brighten a weak or forbidden transition, though not one that parity forbids, and can shrink the spread between polarisations.", "The onsets share the error of HSE06's gap. In our tests on 150 semiconductors to which it gave 1 to 4 eV, HSE06 missed the measured gap by 0.3 eV on average, and was up to about 1 eV too narrow in ionic ones.", "The remaining notes are on the crystal's structure and ground state.", "The gap in r²SCAN+rVV10 is typically 20 to 30% too narrow, by our tests."], "values": {"refractive_index_at_long_wavelengths": 1.68, "electronic_permittivity": 2.83, "refractive_index_at_589_nm": 1.73, "refractive_index_at_589_nm_by_polarisation": {"across c": 1.73, "along c": 1.74}, "birefringence_at_long_wavelengths": 0.01, "birefringence_at_589_nm": 0.008, "abbe_number": null, "onset_of_direct_absorption_at_1_per_μm_eV": 2.56, "onset_above_band_gap_eV": 0.16, "onset_of_direct_absorption_at_10_per_μm_eV": 5.16, "direct_absorption_at_589_nm_per_μm": 0, "efficiency_of_an_ideal_solar_cell_0.5_μm_thick_by_direct_absorption_percent": 10.7}, "structure": {"cell": {"a": 5.188, "c": 27.531}, "sites": [["K", "2a", 0, 0, 0], ["K", "4e", 0, 0, 0.1866], ["K", "8g", 0, 0.5, 0.0914], ["O", "4e", 0, 0, 0.0941], ["I", "4e", 0, 0, 0.3157], ["Br", "2b", 0, 0, 0.5]], "relaxed_in": "r²SCAN+rVV10", "starting_structure": "a calculated one from the Alexandria database"}, "ground_state": {"method": "r²SCAN+rVV10", "program": "dft", "energy_above_hull_meV_per_atom": 5, "magnetic_order": "none"}, "notes_on_the_results": {"notes": ["Every transition is moved up by 0.84 eV, which makes the least direct gap 2.40 eV, as in HSE06. That is also its band gap.", "The transition across r²SCAN+rVV10's least direct gap, at Γ, is weak: its Kane energy 2|p|²/m is 0.43 eV, as a mean over polarisations (0.64 across c and 0.00 along c). That is summed over the 2 transitions within about 0.03 eV of the lowest. No transition at that point up to 3.0 eV higher has a mean Kane energy of 1 eV.", "Some polarisation reaches 1 per μm at 2.47 eV, and at 2.64 eV all of them do, a spread of 0.17 eV. By axis, it is first reached at 2.47 eV across c and 2.64 eV along c.", "Up to 9 eV, the mean ε₂, smoothed by 0.1 eV, has peaks of 4.8 at 7.8 eV and 3.9 at 8.6 eV.", "The mean index rises by 0.0612 from 656 to 486 nm, for an Abbe number of 12.0, which doesn't count, since the crystal absorbs at or near those wavelengths.", "Sunlight (AM1.5G) offers 7.5 mA/cm² above the band gap of 2.40 eV, of which a film 500 nm thick on a mirror, with no reflection at its front, absorbs 5.6. With only the radiative loss of a perfect absorber with that gap, a film's efficiency would be 10.7%."]}, "run_times": {"this_property": ["HSE06 single point with band energies (12 atoms, 25 k-points, bands at 4 k-points): 23 s on 16 vCPUs (Intel Xeon).", "r²SCAN+rVV10 single point with independent-particle optics (12 atoms, 49 k-points, 123 bands, k·p interpolation between the k-points): 59 s on 4 vCPUs (Intel Xeon).", "r²SCAN+rVV10 single point with independent-particle optics (12 atoms, 49 k-points, 1 k-point for the optics, 24 empty bands): 41 s on 4 vCPUs (Intel Xeon).", "Together these used 13 vCPU-minutes."]}}